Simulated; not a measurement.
{"formula": "CsBaPS4", "space_group": "Pnma", "property": "phonon spectrum", "method": {"name": "harmonic phonons by finite displacements in r²SCAN+rVV10", "program": "The DFT code for the forces and phonopy 4.13 for the interpolation, with our own scripts for the force constants and sums", "known_error": "In our tests of r²SCAN on insulators without moments, the highest optical frequency at Γ, without any longitudinal shift, was typically 1.3% from the measured one (91 crystals) and the entropy at 298 K 1.2% (62), with nine in ten within about 6 and 4%, but one soft polar mode was 30% too low."}, "notes": ["The force constants are from frozen waves at 8 distinct wavevectors, on a superlattice that is at least 13 Å across.", "The LO–TO splitting is from Born charges and ε∞ found by perturbation theory with r²SCAN.", "The optical frequencies at Γ are without the shift of the longitudinal modes.", "The sums over the modes are given whether or not the crystal survives to each temperature, and leave out anharmonicity and thermal expansion.", "An instability between the calculated wavevectors could be missed, as could a weak one to a uniform strain.", "The Debye temperature is that of a Debye spectrum with the same mean frequency, and can lie far from the usual one, which rests on the sound waves.", "The dispersion's lines are in the reciprocal axes of the conventional cell, and run from Γ up to the wave that doubles the primitive cell. A point with * is interpolated, which is least sure for the lowest branches, and can make a real mode imaginary. At ζ = 0 the longitudinal modes have their shift for that direction.", "Wavevectors q are in the reciprocal axes of the conventional cell.", "The remaining notes are on the crystal's structure and ground state.", "The gap in r²SCAN+rVV10 is typically 20 to 30% too narrow, by our tests."], "structure": {"cell": {"a": 11.618, "b": 6.809, "c": 10.032}, "sites": [["Cs", "4c", 0.0692, 0.25, 0.1387], ["Ba", "4c", 0.1515, 0.25, 0.5979], ["P", "4c", 0.3226, 0.25, 0.8834], ["S", "4c", 0.4104, 0.25, 0.0603], ["S", "4c", 0.4296, 0.25, 0.7212], ["S", "8d", 0.2226, 0.0041, 0.8704]], "relaxed_in": "r²SCAN+rVV10", "starting_structure": "a calculated one from the Materials Project"}, "values": {"has_imaginary_modes": false, "highest_frequency_cm-1": 585, "optical_frequencies_at_gamma_cm-1": [36, 36, 38, 39, 39, 40, 41, 47, 57, 58, 58, 59, 60, 61, 63, 65, 68, 70, 78, 80, 80, 83, 88, 95, 95, 95, 98, 98, 102, 102, 107, 109, 112, 126, 127, 130, 132, 134, 136, 137, 137, 141, 142, 146, 150, 207, 209, 209, 210, 211, 212, 213, 216, 259, 260, 260, 261, 261, 261, 262, 264, 284, 284, 290, 292, 423, 424, 425, 426, 540, 545, 548, 548, 551, 552, 553, 557, 562, 565, 570, 579], "highest_longitudinal_frequency_at_gamma_cm-1": 585, "frequencies_at_zone_boundary_cm-1": {"q = (1/2, 0, 0)": [22, 22, 27, 27, 38, 38, 40, 40, 41, 41, 49, 49, 57, 57, 59, 59, 63, 63, 64, 64, 73, 73, 75, 75, 87, 87, 96, 96, 99, 99, 105, 105, 107, 107, 108, 108, 130, 130, 132, 132, 136, 136, 136, 136, 142, 142, 155, 155, 208, 208, 211, 211, 211, 211, 215, 215, 259, 259, 260, 260, 262, 262, 264, 264, 284, 284, 292, 292, 424, 424, 425, 425, 544, 544, 547, 547, 550, 550, 560, 560, 564, 564, 582, 582], "q = (1/2, 0, 1/2)": [27, 27, 34, 34, 35, 35, 36, 36, 43, 43, 53, 53, 58, 58, 59, 59, 62, 62, 71, 71, 73, 73, 77, 77, 82, 82, 85, 85, 101, 101, 102, 102, 106, 106, 110, 110, 132, 132, 134, 134, 135, 135, 136, 136, 145, 145, 151, 151, 208, 208, 210, 210, 211, 211, 214, 214, 260, 260, 261, 261, 262, 262, 262, 262, 287, 287, 289, 289, 424, 424, 425, 425, 546, 546, 548, 548, 549, 549, 549, 549, 571, 571, 584, 584], "q = (0, 0, 1/2)": [30, 30, 30, 30, 39, 39, 40, 40, 44, 44, 51, 51, 55, 55, 60, 60, 61, 61, 62, 62, 73, 73, 75, 75, 86, 86, 91, 91, 99, 99, 101, 101, 107, 107, 114, 114, 131, 131, 132, 132, 133, 133, 136, 136, 143, 143, 154, 154, 208, 208, 210, 210, 211, 211, 214, 214, 260, 260, 260, 260, 261, 261, 262, 262, 287, 287, 290, 290, 424, 424, 425, 425, 545, 545, 547, 547, 550, 550, 552, 552, 571, 571, 583, 583], "q = (0, 1/2, 0)": [35, 35, 37, 37, 41, 41, 47, 47, 56, 56, 60, 60, 62, 62, 66, 66, 69, 69, 72, 72, 80, 80, 86, 86, 91, 91, 98, 98, 102, 102, 103, 103, 106, 106, 109, 109, 128, 128, 128, 128, 139, 139, 140, 140, 147, 147, 149, 149, 205, 205, 207, 207, 215, 215, 215, 215, 256, 256, 257, 257, 268, 268, 269, 269, 283, 283, 284, 284, 422, 422, 423, 423, 536, 536, 547, 547, 558, 558, 558, 558, 565, 565, 574, 574], "q = (1/2, 1/2, 0)": [36, 36, 36, 36, 48, 48, 48, 48, 57, 57, 57, 57, 65, 65, 65, 65, 68, 68, 68, 68, 81, 81, 81, 81, 96, 96, 96, 96, 103, 103, 103, 103, 106, 106, 106, 106, 129, 129, 129, 129, 141, 141, 141, 141, 148, 148, 148, 148, 206, 206, 206, 206, 215, 215, 215, 215, 256, 256, 256, 256, 268, 268, 268, 268, 283, 283, 283, 283, 423, 423, 423, 423, 541, 541, 541, 541, 557, 557, 557, 557, 570, 570, 570, 570], "q = (0, 1/2, 1/2)": [37, 37, 37, 37, 42, 42, 49, 49, 54, 54, 54, 54, 57, 57, 66, 66, 69, 69, 77, 77, 82, 82, 87, 87, 89, 89, 97, 97, 103, 103, 106, 106, 106, 106, 108, 108, 126, 126, 130, 130, 140, 140, 140, 140, 146, 146, 147, 147, 206, 206, 206, 206, 215, 215, 216, 216, 256, 256, 257, 257, 268, 268, 268, 268, 283, 283, 285, 285, 422, 422, 423, 423, 537, 537, 547, 547, 549, 549, 556, 556, 570, 570, 576, 576], "q = (1/2, 1/2, 1/2)": [37, 37, 37, 37, 48, 48, 48, 48, 52, 52, 52, 52, 63, 63, 63, 63, 70, 70, 70, 70, 84, 84, 84, 84, 95, 95, 95, 95, 103, 103, 103, 103, 107, 107, 107, 107, 129, 129, 129, 129, 140, 140, 140, 140, 147, 147, 147, 147, 205, 205, 205, 205, 215, 215, 215, 215, 256, 256, 256, 256, 268, 268, 268, 268, 284, 284, 284, 284, 423, 423, 423, 423, 542, 542, 542, 542, 552, 552, 552, 552, 574, 574, 574, 574]}, "dispersion_cm-1": {"(ζ, 0, 0)": {"ζ = 0": [0, 0, 0, 36, 37, 38, 39, 39, 41, 43, 47, 57, 58, 58, 59, 60, 61, 63, 65, 68, 70, 78, 80, 81, 83, 88, 95, 95, 96, 98, 102, 102, 106, 107, 109, 112, 126, 127, 130, 134, 136, 137, 137, 137, 142, 146, 150, 158, 207, 209, 209, 210, 211, 212, 214, 216, 259, 260, 260, 261, 261, 261, 262, 267, 284, 284, 292, 292, 423, 424, 425, 425, 540, 545, 548, 549, 551, 553, 557, 559, 562, 565, 579, 585], "ζ = 1/4*": [11, 14, 23, 31, 35, 39, 39, 40, 42, 42, 46, 56, 57, 57, 60, 61, 61, 62, 64, 70, 71, 71, 77, 79, 85, 88, 94, 96, 98, 100, 101, 105, 106, 106, 108, 111, 127, 130, 131, 133, 135, 136, 137, 137, 140, 147, 150, 157, 207, 208, 210, 210, 211, 212, 214, 215, 259, 260, 260, 261, 261, 262, 262, 266, 284, 284, 292, 292, 424, 424, 425, 425, 541, 546, 548, 549, 549, 551, 559, 559, 563, 565, 580, 584], "ζ = 1/2": [22, 22, 27, 27, 38, 38, 40, 40, 41, 41, 49, 49, 57, 57, 59, 59, 63, 63, 64, 64, 73, 73, 75, 75, 87, 87, 96, 96, 99, 99, 105, 105, 107, 107, 108, 108, 130, 130, 132, 132, 136, 136, 136, 136, 142, 142, 155, 155, 208, 208, 211, 211, 211, 211, 215, 215, 259, 259, 260, 260, 262, 262, 264, 264, 284, 284, 292, 292, 424, 424, 425, 425, 544, 544, 547, 547, 550, 550, 560, 560, 564, 564, 582, 582]}, "(0, ζ, 0)": {"ζ = 0": [0, 0, 0, 36, 37, 38, 39, 39, 40, 41, 47, 57, 58, 59, 59, 60, 61, 63, 65, 70, 78, 80, 81, 83, 87, 88, 95, 95, 95, 98, 100, 102, 102, 107, 109, 112, 126, 127, 132, 134, 136, 137, 137, 141, 142, 145, 146, 150, 207, 209, 210, 211, 211, 212, 213, 216, 259, 260, 260, 261, 261, 261, 264, 265, 284, 284, 290, 292, 423, 424, 425, 425, 540, 545, 548, 551, 552, 553, 557, 562, 565, 570, 576, 579], "ζ = 1/4*": [19, 25, 37, 38, 39, 39, 45, 47, 51, 52, 52, 55, 58, 60, 61, 62, 64, 67, 68, 70, 78, 80, 85, 89, 90, 91, 94, 95, 96, 98, 100, 103, 106, 107, 109, 112, 125, 126, 132, 134, 135, 138, 140, 144, 144, 144, 145, 148, 207, 208, 209, 210, 211, 213, 214, 216, 258, 258, 258, 261, 264, 264, 265, 267, 283, 283, 287, 289, 423, 424, 424, 424, 537, 542, 549, 551, 554, 557, 558, 560, 562, 570, 571, 576], "ζ = 1/2": [35, 35, 37, 37, 41, 41, 47, 47, 56, 56, 60, 60, 62, 62, 66, 66, 69, 69, 72, 72, 80, 80, 86, 86, 91, 91, 98, 98, 102, 102, 103, 103, 106, 106, 109, 109, 128, 128, 128, 128, 139, 139, 140, 140, 147, 147, 149, 149, 205, 205, 207, 207, 215, 215, 215, 215, 256, 256, 257, 257, 268, 268, 269, 269, 283, 283, 284, 284, 422, 422, 423, 423, 536, 536, 547, 547, 558, 558, 558, 558, 565, 565, 574, 574]}, "(0, 0, ζ)": {"ζ = 0": [0, 0, 0, 36, 37, 38, 39, 39, 40, 43, 47, 57, 58, 58, 59, 60, 61, 64, 65, 68, 70, 78, 80, 81, 83, 88, 95, 95, 95, 98, 98, 102, 102, 107, 112, 118, 126, 127, 130, 132, 134, 136, 137, 137, 141, 146, 150, 160, 207, 209, 209, 210, 211, 212, 213, 216, 259, 260, 260, 261, 261, 261, 262, 264, 284, 288, 290, 292, 423, 424, 425, 426, 540, 545, 548, 549, 551, 552, 553, 557, 565, 570, 579, 585], "ζ = 1/4*": [17, 17, 26, 36, 37, 38, 38, 39, 42, 43, 48, 55, 56, 56, 57, 59, 61, 61, 64, 69, 73, 77, 78, 82, 84, 84, 87, 95, 96, 99, 101, 102, 103, 109, 110, 117, 128, 129, 131, 133, 133, 136, 136, 136, 140, 148, 149, 159, 208, 209, 209, 210, 211, 212, 213, 216, 259, 260, 261, 261, 261, 261, 262, 264, 285, 289, 289, 292, 424, 425, 425, 425, 541, 546, 548, 549, 550, 551, 552, 555, 568, 571, 580, 585], "ζ = 1/2": [30, 30, 30, 30, 39, 39, 40, 40, 44, 44, 51, 51, 55, 55, 60, 60, 61, 61, 62, 62, 73, 73, 75, 75, 86, 86, 91, 91, 99, 99, 101, 101, 107, 107, 114, 114, 131, 131, 132, 132, 133, 133, 136, 136, 143, 143, 154, 154, 208, 208, 210, 210, 211, 211, 214, 214, 260, 260, 260, 260, 261, 261, 262, 262, 287, 287, 290, 290, 424, 424, 425, 425, 545, 545, 547, 547, 550, 550, 552, 552, 571, 571, 583, 583]}}, "density_of_states": {"bin_width_cm-1": 40, "percent_of_modes": [6, 20, 16, 14, 0, 10, 10, 5, 0, 0, 5, 0, 0, 10, 5]}, "mean_frequency_cm-1": 208, "mean_frequency_by_element_cm-1": {"Cs": 55, "Ba": 83, "P": 413, "S": 227}, "debye_temperature_of_the_mean_frequency_K": 400, "widest_gap_cm-1": 130, "branch_groups": [{"branches": 36, "range_cm-1": [0, 118], "kinetic_energy_percent": {"S": 35, "Cs": 33, "Ba": 27}}, {"branches": 12, "range_cm-1": [125, 160], "kinetic_energy_percent": {"S": 74, "Ba": 16}}, {"branches": 8, "range_cm-1": [205, 216], "kinetic_energy_percent": {"S": 97}}, {"branches": 8, "range_cm-1": [256, 269], "kinetic_energy_percent": {"S": 84, "P": 15}}, {"branches": 4, "range_cm-1": [282, 292], "kinetic_energy_percent": {"S": 88, "P": 11}}, {"branches": 4, "range_cm-1": [422, 426], "kinetic_energy_percent": {"S": 100}}, {"branches": 12, "range_cm-1": [535, 585], "kinetic_energy_percent": {"P": 63, "S": 37}}], "zero_point_energy_meV_per_atom": 38.7, "vibrational_free_energy_meV_per_atom": {"50 K": 38, "100 K": 32, "200 K": 11, "298 K": -21, "600 K": -158, "1000 K": -399}, "vibrational_entropy_J_per_K_mol_atoms": {"50 K": 6.1, "100 K": 14.4, "200 K": 26.5, "298 K": 34.9, "600 K": 51.2, "1000 K": 63.7}, "isochoric_heat_capacity_J_per_K_mol_atoms": {"50 K": 9.0, "100 K": 14.8, "200 K": 20.0, "298 K": 22.2, "600 K": 24.1, "1000 K": 24.6}, "isochoric_specific_heat_at_298_K_J_per_g_K": 0.361, "mean_on_site_force_constant_N_per_m": {"Cs": 29, "Ba": 69, "P": 381, "S": 136}, "rms_displacement_along_one_axis_at_298_K_Å": {"Cs": 0.164, "Ba": 0.122, "P": 0.111, "S": 0.134}, "rms_displacement_along_one_axis_at_0_K_Å": {"Cs": 0.051, "Ba": 0.043, "P": 0.049, "S": 0.06}, "rms_displacement_by_axis_at_298_K_Å": {"Cs": {"a": 0.187, "b": 0.138, "c": 0.163}, "Ba": {"a": 0.117, "b": 0.132, "c": 0.114}, "P": {"a": 0.118, "b": 0.105, "c": 0.111}, "S": {"a": 0.14, "b": 0.131, "c": 0.129}}}, "ground_state": {"method": "r²SCAN+rVV10", "program": "dft", "energy_above_hull_meV_per_atom": 0, "magnetic_order": "none"}, "notes_on_the_results": {"notes": ["The zone's boundary is listed only where a wave doubles the cell. The softest mode there has 34% of its kinetic energy on Cs, 33% on Ba and 27% on S, and moves the atoms mostly along b."]}, "run_times": {"this_property": ["r²SCAN+rVV10 single point, 110 runs: from 15 s (28 atoms, 32 k-points) to 44 s (56 atoms, 16 k-points) on 16 vCPUs (AMD EPYC), summing to 53 min.", "r²SCAN DFPT permittivity and Born charges with their ground state (28 atoms, 24 k-points, further k-points of its own for the field's response): 62 s on 16 vCPUs (AMD EPYC).", "phonopy, phonon spectrum and thermal properties from given force constants (28 atoms): 5 s on 4 vCPUs (AMD EPYC).", "phonopy, phonon density of states from given force constants (28 atoms): 2 s on 4 vCPUs (AMD EPYC).", "phonopy, phonon dispersion from given force constants (28 atoms): 3 s on 4 vCPUs (AMD EPYC).", "Together these used 14 vCPU-hours."]}}